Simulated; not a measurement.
{"formula": "Ti2GeC", "space_group": "P6_3/mmc", "property": "sound speeds, the Debye temperature, and rough estimates of the thermal conductivity", "method": {"name": "Christoffel's equation for sound, starting from the crystal as relaxed in BEEF-vdW", "program": "VASP 6.6.1", "run_in": "BEEF-vdW", "by_quantity": ["Debye temperature, longitudinal speed of sound, transverse speed of sound: BEEF-vdW, from the elastic constants"], "in_general": "The elastic constants, from strained cells in the ground state's own method, give the speeds and the Debye temperature. Cahill's model gives the conductivity of a glass, and Slack's formula a rough one for the crystal, with no scattering calculated and the anharmonicity guessed from Poisson's ratio. In our test on 51 measured crystals, with r²SCAN's elastic constants, Slack's was typically off by a factor of 2.6, either way. The ground state's own program gives the stresses. Our own scripts fit the elastic constants to them, and apply the published formulas."}, "values": {"longitudinal_sound_speed_of_a_polycrystal_in_km/s": 7.29, "shear_sound_speed_of_a_polycrystal_in_km/s": 4.38, "Debye_mean_of_the_sound_speeds_in_km/s": 4.84, "highest_sound_speed_in_any_direction_in_km/s": 7.45, "lowest_sound_speed_in_any_direction_in_km/s": 4.13, "acoustic_impedance_of_a_polycrystal_in_MRayl": 40.6, "Debye_temperature_from_the_elastic_constants_in_K": 606, "least_lattice_thermal_conductivity_at_300_K_by_Cahill's_model_in_W/(m_K)": 1.26, "lattice_thermal_conductivity_at_300_K_by_Slack's_formula_in_W/(m_K)": null}, "structure": {"cell": {"a": 3.091, "c": 12.999}, "sites": [["Ti", "4f", "1/3", "2/3", 0.589], ["Ge", "2c", "1/3", "2/3", 0.25], ["C", "2a", 0, 0, 0]], "relaxed_in": "BEEF-vdW", "starting_structure": "a calculated one from the Materials Project"}, "notes_on_the_results": {"notes": ["Sound, from the elastic constants by VASP's BEEF-vdW: in a polycrystal 7.29 km/s lengthwise and 4.38 in shear, from a bulk modulus of 154 GPa, a shear modulus of 107 GPa and a density of 5.57 g/cm³. Its acoustic impedance is 40.6 MRayl.", "The three waves' speeds in km/s are 7.12, 4.61 and 4.32 along a; 7.21, 4.61 and 4.61 along c. Over all directions they range from 4.13 to 7.45.", "Debye temperature: 606 K, from a mean speed of 4.84 km/s, which is over the single crystal's directions and weights the slowest waves most.", "Cahill's model gives 1.26 W/(m K) at 300 K for the conductivity that its lattice would have as a glass, which is roughly the least that it could have.", "In BEEF-vdW it is a metal, whose electrons carry and scatter heat, so Slack's estimate is left out."]}, "run_times": {"this_calculation": ["The learned potential PET-OMat, finite-difference Hessian to precondition DFT's relaxation, 4 runs (8 atoms): 11 to 12 s each on 4 vCPUs (AMD EPYC), summing to 45 s.", "VASP, BEEF-vdW relaxation in a fixed cell for the elastic constants, 4 runs (8 atoms, 2,904 k-points, 3 steps): 11 to 59 min each on 16 vCPUs (AMD EPYC), summing to 2.4 h.", "Together these used 38 vCPU-hours."]}}